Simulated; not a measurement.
{"material": "amorphous Si₀.₆Sr₀.₄O₁.₆ on GaN", "family": "amorphous insulators on GaN and silicon carbide", "design": {"channel": "GaN", "host": "Si", "guest": "Sr", "share": 0.4, "nitrogen": 0}, "what": "one periodic stack of amorphous Si₀.₆Sr₀.₄O₁.₆ and GaN(0001), with two interfaces", "formula": "Ga120Sr18H18N120O81Si27", "method": "Quenched from the melt with the learned potential PET-MAD, and partly relaxed in r²SCAN with the channel's inner planes held. The barriers use this stack's line-up, HSE06 edges for the channel, and dielectric-dependent PBE0 edges for the vibrating glass. The channel is two mirrored halves, whose backs are capped with hydrogen and face each other across a gap.", "check_against_measurements": {"summary": "Barriers for holes were compared with 18 photoemission values from three groups, mostly of simple oxides on GaN. A change of insulator within one group's values was 0.63 eV off, against 1.03 eV for predicting no change, but among the metal oxides alone it was hardly better than predicting no change. Barriers for electrons failed the same check (1.6 eV off, no better than no change), and oxynitrides, the interface's own dipole and the other properties are unchecked.", "properties": {"barrier for holes": {"bar": "missed, with an error in a change of 0.63 eV, where 0.5 was allowed and predicting no change gives 1.03", "least_change_taken_as_resolved": "0.65 eV"}}, "failed": {"barrier for electrons": "an error in a change of 1.63 eV, against a bar of 0.50 and 1.60 for predicting no change"}}, "known_limit": "Against 12 measured cases on GaN and SiC, ten of this method's conduction edges were within about 0.8 eV, as often high as low. MgO's was about 3 eV too low, and that of an oxide of Al and Ti 1.5 eV too high. So a change in the barrier for electrons between insulators was no better than predicting none.", "caveats": ["By our own rule, a cell is partly crystallised if its cations' strongest Bragg peak is over half a perfect crystal's. Glassy ones have 0.15 to 0.4 of it, and some lie between.", "The hybrid's gaps of these glasses can miss those of real films by about 2 eV either way. Silica's is 9.9 eV against a measured 8.9 (Afanas'ev and Stesmans, 2000), and MgO's barriers on GaN are 2.3 eV for holes and 0.1 for electrons, against a measured 1.2 and 2.8 (Supardan and colleagues, 2019)."], "against_photoemission": "This very pair wasn't compared. In the check's SiO₂ on GaN, the barrier for holes is within 0.1 eV of the median of 2 series of measurements (whose values span 1.2 eV). This design may miss by another amount.", "quench_ps": 13.8, "partly_crystallised": false, "strongest_bragg_peak_of_the_cations": 0.197, "barriers_ev": {"electrons": 3.043, "holes": 1.519}, "r2scan_gap_at_one_k_point_ev": 1.543, "largest_force_left_ev_angstrom": 0.13, "structure_from_learned_potential": {"lattice_angstrom": [[9.567, 5.524, 0.0], [-9.567, 5.524, 0.0], [0.0, 0.0, 50.516]], "sites_fractional": [["Ga", 0.0012, 0.4974, 0.5554], ["Ga", 0.1688, 0.8327, 0.5541], ["Ga", 0.0001, 0.0043, 0.5586], ["Ga", 0.1702, 0.3338, 0.5533], ["Ga", 0.3325, 0.6645, 0.5545], ["Ga", 0.3299, 0.1638, 0.5571], ["Ga", 0.4949, 0.4962, 0.5578], ["Ga", 0.6671, 0.8338, 0.5494], ["Ga", 0.5016, 0.0013, 0.5562], ["Ga", 0.6644, 0.3296, 0.5556], ["Ga", 0.8399, 0.6675, 0.5567], ["Ga", 0.8322, 0.1671, 0.5533], ["N", 0.1675, 0.6644, 0.5418], ["N", 0.3358, 0.9987, 0.5429], ["N", 0.1651, 0.1648, 0.5424], ["N", 0.3379, 0.5019, 0.5414], ["N", 0.4997, 0.8337, 0.5426], ["N", 0.4993, 0.3343, 0.5439], ["N", 0.6677, 0.6642, 0.5452], ["N", 0.8329, 1.0, 0.5421], ["N", 0.6646, 0.1654, 0.5414], ["N", 0.8317, 0.4976, 0.5432], ["N", 0.0007, 0.8365, 0.5433], ["N", 0.0007, 0.3326, 0.5422], ["Ga", 0.1665, 0.6662, 0.5037], ["Ga", 0.3339, 0.0004, 0.5044], ["Ga", 0.1666, 0.1657, 0.5044], ["Ga", 0.3344, 0.5002, 0.5036], ["Ga", 0.4984, 0.8339, 0.5035], ["Ga", 0.4994, 0.333, 0.505], ["Ga", 0.6666, 0.6639, 0.5043], ["Ga", 0.8357, 0.0016, 0.5034], ["Ga", 0.6658, 0.1666, 0.5036], ["Ga", 0.833, 0.4992, 0.5045], ["Ga", 0.0001, 0.8345, 0.5047], ["Ga", 0.0005, 0.334, 0.5037], ["N", 0.0, 0.5, 0.4913], ["N", 0.1667, 0.8333, 0.4913], ["N", 0.0, 0.0, 0.4913], ["N", 0.1667, 0.3333, 0.4913], ["N", 0.3333, 0.6667, 0.4913], ["N", 0.3333, 0.1667, 0.4913], ["N", 0.5, 0.5, 0.4913], ["N", 0.6667, 0.8333, 0.4913], ["N", 0.5, 0.0, 0.4913], ["N", 0.6667, 0.3333, 0.4913], ["N", 0.8333, 0.6667, 0.4913], ["N", 0.8333, 0.1667, 0.4913], ["Ga", 0.0, 0.5, 0.4526], ["Ga", 0.1667, 0.8333, 0.4526], ["Ga", 0.0, 0.0, 0.4526], ["Ga", 0.1667, 0.3333, 0.4526], ["Ga", 0.3333, 0.6667, 0.4526], ["Ga", 0.3333, 0.1667, 0.4526], ["Ga", 0.5, 0.5, 0.4526], ["Ga", 0.6667, 0.8333, 0.4526], ["Ga", 0.5, 0.0, 0.4526], ["Ga", 0.6667, 0.3333, 0.4526], ["Ga", 0.8333, 0.6667, 0.4526], ["Ga", 0.8333, 0.1667, 0.4526], ["N", 0.1667, 0.6667, 0.4399], ["N", 0.3333, 1.0, 0.4399], ["N", 0.1667, 0.1667, 0.4399], ["N", 0.3333, 0.5, 0.4399], ["N", 0.5, 0.8333, 0.4399], ["N", 0.5, 0.3333, 0.4399], ["N", 0.6667, 0.6667, 0.4399], ["N", 0.8333, 1.0, 0.4399], ["N", 0.6667, 0.1667, 0.4399], ["N", 0.8333, 0.5, 0.4399], ["N", 0.0, 0.8333, 0.4399], ["N", 1.0, 0.3333, 0.4399], ["Ga", 0.1667, 0.6667, 0.4012], ["Ga", 0.3333, 1.0, 0.4012], ["Ga", 0.1667, 0.1667, 0.4012], ["Ga", 0.3333, 0.5, 0.4012], ["Ga", 0.5, 0.8333, 0.4012], ["Ga", 0.5, 0.3333, 0.4012], ["Ga", 0.6667, 0.6667, 0.4012], ["Ga", 0.8333, 1.0, 0.4012], ["Ga", 0.6667, 0.1667, 0.4012], ["Ga", 0.8333, 0.5, 0.4012], ["Ga", 0.0, 0.8333, 0.4012], ["Ga", 1.0, 0.3333, 0.4012], ["N", 0.0, 0.5, 0.3885], ["N", 0.1667, 0.8333, 0.3885], ["N", 0.0, 0.0, 0.3885], ["N", 0.1667, 0.3333, 0.3885], ["N", 0.3333, 0.6667, 0.3885], ["N", 0.3333, 0.1667, 0.3885], ["N", 0.5, 0.5, 0.3885], ["N", 0.6667, 0.8333, 0.3885], ["N", 0.5, 0.0, 0.3885], ["N", 0.6667, 0.3333, 0.3885], ["N", 0.8333, 0.6667, 0.3885], ["N", 0.8333, 0.1667, 0.3885], ["Ga", 0.0, 0.5, 0.3498], ["Ga", 0.1667, 0.8333, 0.3498], ["Ga", 0.0, 0.0, 0.3498], ["Ga", 0.1667, 0.3333, 0.3498], ["Ga", 0.3333, 0.6667, 0.3498], ["Ga", 0.3333, 0.1667, 0.3498], ["Ga", 0.5, 0.5, 0.3498], ["Ga", 0.6667, 0.8333, 0.3498], ["Ga", 0.5, 0.0, 0.3498], ["Ga", 0.6667, 0.3333, 0.3498], ["Ga", 0.8333, 0.6667, 0.3498], ["Ga", 0.8333, 0.1667, 0.3498], ["N", 0.1667, 0.6667, 0.3371], ["N", 0.3333, 1.0, 0.3371], ["N", 0.1667, 0.1667, 0.3371], ["N", 0.3333, 0.5, 0.3371], ["N", 0.5, 0.8333, 0.3371], ["N", 0.5, 0.3333, 0.3371], ["N", 0.6667, 0.6667, 0.3371], ["N", 0.8333, 1.0, 0.3371], ["N", 0.6667, 0.1667, 0.3371], ["N", 0.8333, 0.5, 0.3371], ["N", 0.0, 0.8333, 0.3371], ["N", 1.0, 0.3333, 0.3371], ["H", 0.3333, 1.0, 0.3169], ["H", 0.1667, 0.1667, 0.3169], ["H", 0.3333, 0.5, 0.3169], ["H", 0.5, 0.8333, 0.3169], ["H", 0.6667, 0.6667, 0.3169], ["H", 0.6667, 0.1667, 0.3169], ["H", 0.8333, 0.5, 0.3169], ["H", 0.0, 0.8333, 0.3169], ["H", 1.0, 0.3333, 0.3169], ["Ga", 0.9964, 0.5066, 1.0], ["Ga", 0.1603, 0.8142, 0.0027], ["Ga", 0.9983, 0.9977, 0.0064], ["Ga", 0.1641, 0.3307, 0.9988], ["Ga", 0.3335, 0.6642, 0.9991], ["Ga", 0.3262, 0.1553, 0.9993], ["Ga", 0.5017, 0.4968, 0.999], ["Ga", 0.6629, 0.8295, 0.0012], ["Ga", 0.4972, 0.9965, 0.9998], ["Ga", 0.6732, 0.3335, 0.9997], ["Ga", 0.8302, 0.6656, 0.0002], ["Ga", 0.8292, 0.1642, 0.9994], ["N", 0.1705, 0.6591, 0.0155], ["N", 0.3262, 0.9889, 0.0128], ["N", 0.166, 0.1649, 0.0131], ["N", 0.3338, 0.4963, 0.0112], ["N", 0.4972, 0.8317, 0.0126], ["N", 0.4976, 0.3253, 0.0106], ["N", 0.6636, 0.6627, 0.0141], ["N", 0.8313, 0.9963, 0.0136], ["N", 0.6633, 0.1621, 0.0129], ["N", 0.8322, 0.5036, 0.0139], ["N", 0.0013, 0.8307, 0.0126], ["N", 0.997, 0.335, 0.0108], ["Ga", 0.1677, 0.6654, 0.0527], ["Ga", 0.3331, 0.9987, 0.0514], ["Ga", 0.1685, 0.1684, 0.052], ["Ga", 0.3341, 0.5003, 0.0505], ["Ga", 0.4989, 0.833, 0.0512], ["Ga", 0.5005, 0.3329, 0.0504], ["Ga", 0.666, 0.6658, 0.0517], ["Ga", 0.8313, 0.9995, 0.0523], ["Ga", 0.6661, 0.1661, 0.0513], ["Ga", 0.8334, 0.5005, 0.0518], ["Ga", 0.9999, 0.8313, 0.0523], ["Ga", 0.9998, 0.3341, 0.0504], ["N", 0.0, 0.5, 0.0641], ["N", 0.1667, 0.8333, 0.0641], ["N", 0.0, 0.0, 0.0641], ["N", 0.1667, 0.3333, 0.0641], ["N", 0.3333, 0.6667, 0.0641], ["N", 0.3333, 0.1667, 0.0641], ["N", 0.5, 0.5, 0.0641], ["N", 0.6667, 0.8333, 0.0641], ["N", 0.5, 0.0, 0.0641], ["N", 0.6667, 0.3333, 0.0641], ["N", 0.8333, 0.6667, 0.0641], ["N", 0.8333, 0.1667, 0.0641], ["Ga", 0.0, 0.5, 0.1028], ["Ga", 0.1667, 0.8333, 0.1028], ["Ga", 0.0, 0.0, 0.1028], ["Ga", 0.1667, 0.3333, 0.1028], ["Ga", 0.3333, 0.6667, 0.1028], ["Ga", 0.3333, 0.1667, 0.1028], ["Ga", 0.5, 0.5, 0.1028], ["Ga", 0.6667, 0.8333, 0.1028], ["Ga", 0.5, 0.0, 0.1028], ["Ga", 0.6667, 0.3333, 0.1028], ["Ga", 0.8333, 0.6667, 0.1028], ["Ga", 0.8333, 0.1667, 0.1028], ["N", 0.1667, 0.6667, 0.1155], ["N", 0.3333, 1.0, 0.1155], ["N", 0.1667, 0.1667, 0.1155], ["N", 0.3333, 0.5, 0.1155], ["N", 0.5, 0.8333, 0.1155], ["N", 0.5, 0.3333, 0.1155], ["N", 0.6667, 0.6667, 0.1155], ["N", 0.8333, 1.0, 0.1155], ["N", 0.6667, 0.1667, 0.1155], ["N", 0.8333, 0.5, 0.1155], ["N", 0.0, 0.8333, 0.1155], ["N", 1.0, 0.3333, 0.1155], ["Ga", 0.1667, 0.6667, 0.1542], ["Ga", 0.3333, 1.0, 0.1542], ["Ga", 0.1667, 0.1667, 0.1542], ["Ga", 0.3333, 0.5, 0.1542], ["Ga", 0.5, 0.8333, 0.1542], ["Ga", 0.5, 0.3333, 0.1542], ["Ga", 0.6667, 0.6667, 0.1542], ["Ga", 0.8333, 1.0, 0.1542], ["Ga", 0.6667, 0.1667, 0.1542], ["Ga", 0.8333, 0.5, 0.1542], ["Ga", 0.0, 0.8333, 0.1542], ["Ga", 1.0, 0.3333, 0.1542], ["N", 0.0, 0.5, 0.1669], ["N", 0.1667, 0.8333, 0.1669], ["N", 0.0, 0.0, 0.1669], ["N", 0.1667, 0.3333, 0.1669], ["N", 0.3333, 0.6667, 0.1669], ["N", 0.3333, 0.1667, 0.1669], ["N", 0.5, 0.5, 0.1669], ["N", 0.6667, 0.8333, 0.1669], ["N", 0.5, 0.0, 0.1669], ["N", 0.6667, 0.3333, 0.1669], ["N", 0.8333, 0.6667, 0.1669], ["N", 0.8333, 0.1667, 0.1669], ["Ga", 0.0, 0.5, 0.2057], ["Ga", 0.1667, 0.8333, 0.2057], ["Ga", 0.0, 0.0, 0.2057], ["Ga", 0.1667, 0.3333, 0.2057], ["Ga", 0.3333, 0.6667, 0.2057], ["Ga", 0.3333, 0.1667, 0.2057], ["Ga", 0.5, 0.5, 0.2057], ["Ga", 0.6667, 0.8333, 0.2057], ["Ga", 0.5, 0.0, 0.2057], ["Ga", 0.6667, 0.3333, 0.2057], ["Ga", 0.8333, 0.6667, 0.2057], ["Ga", 0.8333, 0.1667, 0.2057], ["N", 0.1667, 0.6667, 0.2183], ["N", 0.3333, 1.0, 0.2183], ["N", 0.1667, 0.1667, 0.2183], ["N", 0.3333, 0.5, 0.2183], ["N", 0.5, 0.8333, 0.2183], ["N", 0.5, 0.3333, 0.2183], ["N", 0.6667, 0.6667, 0.2183], ["N", 0.8333, 1.0, 0.2183], ["N", 0.6667, 0.1667, 0.2183], ["N", 0.8333, 0.5, 0.2183], ["N", 0.0, 0.8333, 0.2183], ["N", 1.0, 0.3333, 0.2183], ["H", 0.3333, 1.0, 0.2385], ["H", 0.1667, 0.1667, 0.2385], ["H", 0.3333, 0.5, 0.2385], ["H", 0.5, 0.8333, 0.2385], ["H", 0.6667, 0.6667, 0.2385], ["H", 0.6667, 0.1667, 0.2385], ["H", 0.8333, 0.5, 0.2385], ["H", 0.0, 0.8333, 0.2385], ["H", 1.0, 0.3333, 0.2385], ["O", 0.0729, 0.7459, 0.76], ["Sr", 0.684, 0.3327, 0.8059], ["O", 0.0444, 0.9549, 0.7793], ["O", 0.6272, 0.1024, 0.7273], ["Si", 0.0154, 0.6609, 0.6023], ["Si", 0.3235, 0.9943, 0.6727], ["Sr", 0.4394, 0.82, 0.921], ["O", 0.3581, 0.0008, 0.9203], ["Si", 0.4058, 0.9842, 0.8386], ["O", 0.2596, 0.8338, 0.6797], ["O", 0.6446, 0.2866, 0.5917], ["Si", 0.1395, 0.138, 0.6747], ["O", 0.1372, 0.9622, 0.7305], ["Sr", 0.081, 0.124, 0.8872], ["O", 0.8722, 0.6652, 0.593], ["O", 0.4705, 0.1301, 0.823], ["Sr", 0.7912, 0.6377, 0.6415], ["Si", 0.7857, 0.3111, 0.6536], ["Si", 0.1026, 0.895, 0.8526], ["Sr", 0.454, 0.9146, 0.781], ["O", 0.9697, 0.0156, 0.6727], ["O", 0.6262, 0.7872, 0.9662], ["O", 0.7456, 0.2112, 0.9251], ["O", 0.8732, 0.8808, 0.8938], ["O", 0.2245, 0.0574, 0.6823], ["O", 0.9939, 0.6422, 0.8067], ["O", 0.4207, 0.6946, 0.6716], ["O", 0.3011, 0.667, 0.963], ["Sr", 0.3254, 0.7764, 0.6321], ["Si", 0.7023, 0.8362, 0.7362], ["O", 0.1054, 0.5823, 0.849], ["O", 0.1554, 0.3919, 0.756], ["O", 0.9801, 0.0204, 0.5932], ["O", 0.5665, 0.7788, 0.7175], ["O", 0.7016, 0.8013, 0.6726], ["O", 0.7234, 0.9633, 0.9211], ["O", 0.6973, 0.1726, 0.6334], ["Si", 0.1436, 0.9208, 0.7605], ["O", 0.254, 0.3855, 0.8063], ["O", 0.5671, 0.4363, 0.739], ["O", 0.3598, 0.0257, 0.642], ["O", 0.2389, 0.6773, 0.7872], ["Sr", 0.9361, 0.686, 0.9064], ["O", 0.4325, 0.5354, 0.7682], ["Si", 0.3247, 0.5059, 0.6028], ["O", 0.7476, 0.4586, 0.9193], ["Sr", 0.8505, 0.7539, 0.7998], ["Si", 0.7377, 0.1279, 0.751], ["Si", 0.5612, 0.8016, 0.6849], ["O", 0.9499, 0.3666, 0.652], ["O", 0.6778, 0.69, 0.9229], ["O", 0.0712, 0.4469, 0.9442], ["O", 0.3133, 0.143, 0.5918], ["O", 0.9741, 0.733, 0.8523], ["Sr", 0.1847, 0.464, 0.6768], ["O", 0.8415, 0.9011, 0.7174], ["O", 0.5733, 0.7725, 0.8875], ["O", 0.0634, 0.0091, 0.8435], ["Sr", 0.3044, 0.6118, 0.8286], ["Sr", 0.1349, 0.9786, 0.6186], ["O", 0.8199, 0.4655, 0.8416], ["O", 0.1616, 0.2439, 0.6985], ["O", 0.679, 0.1525, 0.7776], ["O", 0.73, 0.9721, 0.7543], ["Si", 0.1476, 0.6165, 0.9488], ["O", 0.3537, 0.6569, 0.5904], ["O", 0.4633, 0.0967, 0.6915], ["Si", 0.5826, 0.5397, 0.762], ["Sr", 0.3943, 0.2011, 0.7299], ["Si", 0.0829, 0.6371, 0.7811], ["Si", 0.2809, 0.3952, 0.7749], ["O", 0.4654, 0.4919, 0.5951], ["O", 0.1678, 0.2945, 0.9641], ["O", 0.9758, 0.1927, 0.9247], ["O", 0.2756, 0.253, 0.7646], ["O", 0.6037, 0.9653, 0.6821], ["O", 0.2845, 0.506, 0.6329], ["Sr", 0.0647, 0.7229, 0.7079], ["Si", 0.8119, 0.1168, 0.9347], ["O", 0.822, 0.7081, 0.9655], ["O", 0.693, 0.717, 0.756], ["O", 0.1663, 0.7025, 0.9227], ["O", 0.0635, 0.4965, 0.7179], ["O", 0.4795, 0.0021, 0.9634], ["Sr", 0.4742, 0.4112, 0.9154], ["Si", 0.7167, 0.8311, 0.9029], ["O", 0.232, 0.9136, 0.8344], ["O", 0.8152, 0.1781, 0.5892], ["O", 0.4476, 0.8749, 0.8277], ["O", 0.1843, 0.2015, 0.6457], ["Si", 0.9745, 0.5897, 0.8389], ["O", 0.0082, 0.5197, 0.5915], ["Sr", 0.2503, 0.1373, 0.8078], ["O", 0.0329, 0.6945, 0.6333], ["Si", 0.3266, 0.0411, 0.8907], ["O", 0.7628, 0.3561, 0.968], ["O", 0.535, 0.2453, 0.9402], ["O", 0.156, 0.8004, 0.5902], ["Si", 0.0283, 0.4119, 0.7447], ["O", 0.4219, 0.0049, 0.8714], ["O", 0.7377, 0.242, 0.6837], ["Si", 0.4157, 0.0869, 0.948], ["Sr", 0.047, 0.1229, 0.7401], ["O", 0.2328, 0.3669, 0.9138], ["O", 0.8135, 0.1037, 0.9661], ["O", 0.3033, 0.0008, 0.7707], ["Si", 0.121, 0.3335, 0.9365], ["O", 0.539, 0.0092, 0.5925], ["O", 0.9817, 0.4806, 0.7687], ["O", 0.2976, 0.0991, 0.9645], ["O", 0.8978, 0.2439, 0.7428], ["Si", 0.71, 0.3274, 0.9372], ["Si", 0.8582, 0.8671, 0.686], ["Si", 0.6711, 0.1598, 0.6016], ["O", 0.191, 0.3725, 0.5886], ["Si", 0.6121, 0.1016, 0.695], ["O", 0.715, 0.4065, 0.6487], ["Si", 0.6705, 0.6775, 0.9549], ["Sr", 0.0087, 0.2329, 0.6194], ["O", 0.3384, 0.1899, 0.8903], ["Sr", 0.4627, 0.2764, 0.6246], ["O", 0.6544, 0.5265, 0.7891], ["O", 0.0502, 0.6389, 0.9714], ["O", 0.1589, 0.9253, 0.884], ["O", 0.5455, 0.5186, 0.963], ["O", 0.9007, 0.7515, 0.6826]]}, "structure_after_r2scan": {"lattice_angstrom": [[9.567, 5.524, 0.0], [-9.567, 5.524, 0.0], [0.0, 0.0, 50.516]], "sites_fractional": [["Ga", 0.0024, 0.5001, 0.5557], ["Ga", 0.1691, 0.8344, 0.5542], ["Ga", 0.0009, 0.0053, 0.5587], ["Ga", 0.1708, 0.3353, 0.5536], ["Ga", 0.3334, 0.666, 0.5548], ["Ga", 0.3308, 0.1658, 0.5575], ["Ga", 0.4956, 0.4975, 0.5575], ["Ga", 0.6679, 0.835, 0.5498], ["Ga", 0.5027, 0.0027, 0.5562], ["Ga", 0.6657, 0.3312, 0.5552], ["Ga", 0.8406, 0.6687, 0.557], ["Ga", 0.833, 0.1683, 0.5531], ["N", 0.1687, 0.6665, 0.542], ["N", 0.3366, 0.0008, 0.5432], ["N", 0.1663, 0.1667, 0.5426], ["N", 0.3383, 0.5033, 0.5415], ["N", 0.5004, 0.8349, 0.5427], ["N", 0.5002, 0.3355, 0.5438], ["N", 0.6686, 0.6654, 0.5451], ["N", 0.8339, 0.0011, 0.5422], ["N", 0.6654, 0.1667, 0.5412], ["N", 0.8332, 0.4994, 0.5432], ["N", 0.001, 0.8374, 0.5433], ["N", 0.0018, 0.3349, 0.5424], ["Ga", 0.1667, 0.6665, 0.5039], ["Ga", 0.334, 0.0008, 0.5046], ["Ga", 0.1667, 0.166, 0.5046], ["Ga", 0.3343, 0.5003, 0.5037], ["Ga", 0.4984, 0.834, 0.5036], ["Ga", 0.4993, 0.3331, 0.505], ["Ga", 0.6668, 0.664, 0.5044], ["Ga", 0.8358, 0.0016, 0.5035], ["Ga", 0.6659, 0.1667, 0.5036], ["Ga", 0.8333, 0.4996, 0.5046], ["Ga", 0.0001, 0.8346, 0.5048], ["Ga", 0.0009, 0.3345, 0.5039], ["N", 0.0, 0.5, 0.4913], ["N", 0.1667, 0.8333, 0.4913], ["N", 0.0, 0.0, 0.4913], ["N", 0.1667, 0.3333, 0.4913], ["N", 0.3333, 0.6667, 0.4913], ["N", 0.3333, 0.1667, 0.4913], ["N", 0.5, 0.5, 0.4913], ["N", 0.6667, 0.8333, 0.4913], ["N", 0.5, 0.0, 0.4913], ["N", 0.6667, 0.3333, 0.4913], ["N", 0.8333, 0.6667, 0.4913], ["N", 0.8333, 0.1667, 0.4913], ["Ga", 0.0, 0.5, 0.4526], ["Ga", 0.1667, 0.8333, 0.4526], ["Ga", 0.0, 0.0, 0.4526], ["Ga", 0.1667, 0.3333, 0.4526], ["Ga", 0.3333, 0.6667, 0.4526], ["Ga", 0.3333, 0.1667, 0.4526], ["Ga", 0.5, 0.5, 0.4526], ["Ga", 0.6667, 0.8333, 0.4526], ["Ga", 0.5, 0.0, 0.4526], ["Ga", 0.6667, 0.3333, 0.4526], ["Ga", 0.8333, 0.6667, 0.4526], ["Ga", 0.8333, 0.1667, 0.4526], ["N", 0.1667, 0.6667, 0.4399], ["N", 0.3333, 1.0, 0.4399], ["N", 0.1667, 0.1667, 0.4399], ["N", 0.3333, 0.5, 0.4399], ["N", 0.5, 0.8333, 0.4399], ["N", 0.5, 0.3333, 0.4399], ["N", 0.6667, 0.6667, 0.4399], ["N", 0.8333, 1.0, 0.4399], ["N", 0.6667, 0.1667, 0.4399], ["N", 0.8333, 0.5, 0.4399], ["N", 0.0, 0.8333, 0.4399], ["N", 1.0, 0.3333, 0.4399], ["Ga", 0.1667, 0.6667, 0.4012], ["Ga", 0.3333, 1.0, 0.4012], ["Ga", 0.1667, 0.1667, 0.4012], ["Ga", 0.3333, 0.5, 0.4012], ["Ga", 0.5, 0.8333, 0.4012], ["Ga", 0.5, 0.3333, 0.4012], ["Ga", 0.6667, 0.6667, 0.4012], ["Ga", 0.8333, 1.0, 0.4012], ["Ga", 0.6667, 0.1667, 0.4012], ["Ga", 0.8333, 0.5, 0.4012], ["Ga", 0.0, 0.8333, 0.4012], ["Ga", 1.0, 0.3333, 0.4012], ["N", 0.0, 0.5, 0.3885], ["N", 0.1667, 0.8333, 0.3885], ["N", 0.0, 0.0, 0.3885], ["N", 0.1667, 0.3333, 0.3885], ["N", 0.3333, 0.6667, 0.3885], ["N", 0.3333, 0.1667, 0.3885], ["N", 0.5, 0.5, 0.3885], ["N", 0.6667, 0.8333, 0.3885], ["N", 0.5, 0.0, 0.3885], ["N", 0.6667, 0.3333, 0.3885], ["N", 0.8333, 0.6667, 0.3885], ["N", 0.8333, 0.1667, 0.3885], ["Ga", 0.0, 0.5, 0.3498], ["Ga", 0.1667, 0.8333, 0.3498], ["Ga", 0.0, 0.0, 0.3498], ["Ga", 0.1667, 0.3333, 0.3498], ["Ga", 0.3333, 0.6667, 0.3498], ["Ga", 0.3333, 0.1667, 0.3498], ["Ga", 0.5, 0.5, 0.3498], ["Ga", 0.6667, 0.8333, 0.3498], ["Ga", 0.5, 0.0, 0.3498], ["Ga", 0.6667, 0.3333, 0.3498], ["Ga", 0.8333, 0.6667, 0.3498], ["Ga", 0.8333, 0.1667, 0.3498], ["N", 0.1667, 0.6667, 0.3371], ["N", 0.3333, 1.0, 0.3371], ["N", 0.1667, 0.1667, 0.3371], ["N", 0.3333, 0.5, 0.3371], ["N", 0.5, 0.8333, 0.3371], ["N", 0.5, 0.3333, 0.3371], ["N", 0.6667, 0.6667, 0.3371], ["N", 0.8333, 1.0, 0.3371], ["N", 0.6667, 0.1667, 0.3371], ["N", 0.8333, 0.5, 0.3371], ["N", 0.0, 0.8333, 0.3371], ["N", 1.0, 0.3333, 0.3371], ["H", 0.3333, 1.0, 0.3169], ["H", 0.1667, 0.1667, 0.3169], ["H", 0.3333, 0.5, 0.3169], ["H", 0.5, 0.8333, 0.3169], ["H", 0.6667, 0.6667, 0.3169], ["H", 0.6667, 0.1667, 0.3169], ["H", 0.8333, 0.5, 0.3169], ["H", 0.0, 0.8333, 0.3169], ["H", 1.0, 0.3333, 0.3169], ["Ga", 0.9993, 0.5114, 0.0002], ["Ga", 0.159, 0.8152, 0.0014], ["Ga", 0.9999, 0.0009, 0.0059], ["Ga", 0.1628, 0.3322, 0.9986], ["Ga", 0.3341, 0.6679, 0.9985], ["Ga", 0.3259, 0.1586, 0.0005], ["Ga", 0.5016, 0.4994, 0.9986], ["Ga", 0.6638, 0.8331, 0.0011], ["Ga", 0.4967, 0.0004, 0.9991], ["Ga", 0.6732, 0.3363, 0.9996], ["Ga", 0.8303, 0.6678, 0.9995], ["Ga", 0.8293, 0.1669, 0.9992], ["N", 0.172, 0.662, 0.0155], ["N", 0.3251, 0.99, 0.0127], ["N", 0.1657, 0.1684, 0.0135], ["N", 0.3334, 0.4988, 0.0108], ["N", 0.4977, 0.8353, 0.0122], ["N", 0.4985, 0.3292, 0.0108], ["N", 0.6642, 0.6651, 0.0138], ["N", 0.8328, 0.0001, 0.0133], ["N", 0.6633, 0.1652, 0.0127], ["N", 0.8336, 0.5063, 0.0136], ["N", 0.0005, 0.8325, 0.0123], ["N", 0.9966, 0.3377, 0.0108], ["Ga", 0.1679, 0.6658, 0.0526], ["Ga", 0.3328, 0.9982, 0.0512], ["Ga", 0.1682, 0.1686, 0.0521], ["Ga", 0.3339, 0.5007, 0.0503], ["Ga", 0.4986, 0.8335, 0.0509], ["Ga", 0.5007, 0.3337, 0.0505], ["Ga", 0.6661, 0.6659, 0.0515], ["Ga", 0.8316, 0.9999, 0.0521], ["Ga", 0.6658, 0.1663, 0.0511], ["Ga", 0.8335, 0.5009, 0.0516], ["Ga", 0.9999, 0.8315, 0.0519], ["Ga", 0.9996, 0.3345, 0.0504], ["N", 0.0, 0.5, 0.0641], ["N", 0.1667, 0.8333, 0.0641], ["N", 0.0, 0.0, 0.0641], ["N", 0.1667, 0.3333, 0.0641], ["N", 0.3333, 0.6667, 0.0641], ["N", 0.3333, 0.1667, 0.0641], ["N", 0.5, 0.5, 0.0641], ["N", 0.6667, 0.8333, 0.0641], ["N", 0.5, 0.0, 0.0641], ["N", 0.6667, 0.3333, 0.0641], ["N", 0.8333, 0.6667, 0.0641], ["N", 0.8333, 0.1667, 0.0641], ["Ga", 0.0, 0.5, 0.1028], ["Ga", 0.1667, 0.8333, 0.1028], ["Ga", 0.0, 0.0, 0.1028], ["Ga", 0.1667, 0.3333, 0.1028], ["Ga", 0.3333, 0.6667, 0.1028], ["Ga", 0.3333, 0.1667, 0.1028], ["Ga", 0.5, 0.5, 0.1028], ["Ga", 0.6667, 0.8333, 0.1028], ["Ga", 0.5, 0.0, 0.1028], ["Ga", 0.6667, 0.3333, 0.1028], ["Ga", 0.8333, 0.6667, 0.1028], ["Ga", 0.8333, 0.1667, 0.1028], ["N", 0.1667, 0.6667, 0.1155], ["N", 0.3333, 1.0, 0.1155], ["N", 0.1667, 0.1667, 0.1155], ["N", 0.3333, 0.5, 0.1155], ["N", 0.5, 0.8333, 0.1155], ["N", 0.5, 0.3333, 0.1155], ["N", 0.6667, 0.6667, 0.1155], ["N", 0.8333, 1.0, 0.1155], ["N", 0.6667, 0.1667, 0.1155], ["N", 0.8333, 0.5, 0.1155], ["N", 0.0, 0.8333, 0.1155], ["N", 1.0, 0.3333, 0.1155], ["Ga", 0.1667, 0.6667, 0.1542], ["Ga", 0.3333, 1.0, 0.1542], ["Ga", 0.1667, 0.1667, 0.1542], ["Ga", 0.3333, 0.5, 0.1542], ["Ga", 0.5, 0.8333, 0.1542], ["Ga", 0.5, 0.3333, 0.1542], ["Ga", 0.6667, 0.6667, 0.1542], ["Ga", 0.8333, 1.0, 0.1542], ["Ga", 0.6667, 0.1667, 0.1542], ["Ga", 0.8333, 0.5, 0.1542], ["Ga", 0.0, 0.8333, 0.1542], ["Ga", 1.0, 0.3333, 0.1542], ["N", 0.0, 0.5, 0.1669], ["N", 0.1667, 0.8333, 0.1669], ["N", 0.0, 0.0, 0.1669], ["N", 0.1667, 0.3333, 0.1669], ["N", 0.3333, 0.6667, 0.1669], ["N", 0.3333, 0.1667, 0.1669], ["N", 0.5, 0.5, 0.1669], ["N", 0.6667, 0.8333, 0.1669], ["N", 0.5, 0.0, 0.1669], ["N", 0.6667, 0.3333, 0.1669], ["N", 0.8333, 0.6667, 0.1669], ["N", 0.8333, 0.1667, 0.1669], ["Ga", 0.0, 0.5, 0.2057], ["Ga", 0.1667, 0.8333, 0.2057], ["Ga", 0.0, 0.0, 0.2057], ["Ga", 0.1667, 0.3333, 0.2057], ["Ga", 0.3333, 0.6667, 0.2057], ["Ga", 0.3333, 0.1667, 0.2057], ["Ga", 0.5, 0.5, 0.2057], ["Ga", 0.6667, 0.8333, 0.2057], ["Ga", 0.5, 0.0, 0.2057], ["Ga", 0.6667, 0.3333, 0.2057], ["Ga", 0.8333, 0.6667, 0.2057], ["Ga", 0.8333, 0.1667, 0.2057], ["N", 0.1667, 0.6667, 0.2183], ["N", 0.3333, 1.0, 0.2183], ["N", 0.1667, 0.1667, 0.2183], ["N", 0.3333, 0.5, 0.2183], ["N", 0.5, 0.8333, 0.2183], ["N", 0.5, 0.3333, 0.2183], ["N", 0.6667, 0.6667, 0.2183], ["N", 0.8333, 1.0, 0.2183], ["N", 0.6667, 0.1667, 0.2183], ["N", 0.8333, 0.5, 0.2183], ["N", 0.0, 0.8333, 0.2183], ["N", 1.0, 0.3333, 0.2183], ["H", 0.3333, 1.0, 0.2385], ["H", 0.1667, 0.1667, 0.2385], ["H", 0.3333, 0.5, 0.2385], ["H", 0.5, 0.8333, 0.2385], ["H", 0.6667, 0.6667, 0.2385], ["H", 0.6667, 0.1667, 0.2385], ["H", 0.8333, 0.5, 0.2385], ["H", 0.0, 0.8333, 0.2385], ["H", 1.0, 0.3333, 0.2385], ["O", 0.0778, 0.7579, 0.76], ["Sr", 0.6612, 0.3498, 0.8054], ["O", 0.0346, 0.9578, 0.7799], ["O", 0.6149, 0.1122, 0.7292], ["Si", 0.018, 0.6671, 0.6027], ["Si", 0.3206, 0.9952, 0.6726], ["Sr", 0.4266, 0.8367, 0.9165], ["O", 0.3348, 0.0083, 0.9215], ["Si", 0.396, 0.9878, 0.8413], ["O", 0.2685, 0.8357, 0.6791], ["O", 0.6504, 0.2911, 0.5914], ["Si", 0.1317, 0.1316, 0.6795], ["O", 0.143, 0.9772, 0.7314], ["Sr", 0.0621, 0.1306, 0.8853], ["O", 0.8725, 0.667, 0.5934], ["O", 0.4582, 0.1312, 0.8249], ["Sr", 0.8021, 0.6456, 0.6437], ["Si", 0.783, 0.3107, 0.6551], ["Si", 0.0876, 0.8892, 0.8543], ["Sr", 0.4474, 0.9286, 0.7846], ["O", 0.9628, 0.0304, 0.6878], ["O", 0.6363, 0.799, 0.966], ["O", 0.7314, 0.217, 0.9243], ["O", 0.862, 0.8905, 0.8927], ["O", 0.1906, 0.0229, 0.6776], ["O", 0.9876, 0.6576, 0.8076], ["O", 0.4191, 0.6856, 0.6759], ["O", 0.3028, 0.6783, 0.9625], ["Sr", 0.3305, 0.7743, 0.6347], ["Si", 0.688, 0.8355, 0.7424], ["O", 0.1017, 0.582, 0.8477], ["O", 0.1391, 0.3915, 0.7588], ["O", 0.9846, 0.0231, 0.5934], ["O", 0.5566, 0.7833, 0.7226], ["O", 0.7006, 0.8143, 0.679], ["O", 0.7116, 0.9715, 0.9203], ["O", 0.7002, 0.1774, 0.6334], ["Si", 0.1393, 0.9299, 0.7615], ["O", 0.2228, 0.3699, 0.8097], ["O", 0.573, 0.4347, 0.7592], ["O", 0.3711, 0.0363, 0.6426], ["O", 0.233, 0.687, 0.789], ["Sr", 0.9256, 0.6959, 0.9091], ["O", 0.4075, 0.5359, 0.7748], ["Si", 0.3273, 0.5084, 0.6031], ["O", 0.7345, 0.4648, 0.9182], ["Sr", 0.8488, 0.7863, 0.8087], ["Si", 0.7281, 0.1394, 0.7528], ["Si", 0.5528, 0.8023, 0.69], ["O", 0.9471, 0.3658, 0.6543], ["O", 0.6762, 0.6988, 0.9224], ["O", 0.0676, 0.4554, 0.9459], ["O", 0.3195, 0.155, 0.5924], ["O", 0.9659, 0.7251, 0.8551], ["Sr", 0.1885, 0.4549, 0.6786], ["O", 0.8262, 0.867, 0.7257], ["O", 0.5624, 0.775, 0.8873], ["O", 0.0344, 0.9892, 0.8427], ["Sr", 0.3032, 0.6125, 0.8285], ["Sr", 0.1432, 0.9908, 0.6203], ["O", 0.8162, 0.4591, 0.8404], ["O", 0.2011, 0.2478, 0.7025], ["O", 0.6687, 0.1647, 0.7791], ["O", 0.7276, 0.9873, 0.7557], ["Si", 0.1481, 0.6263, 0.949], ["O", 0.354, 0.6588, 0.5908], ["O", 0.4473, 0.1036, 0.6935], ["Si", 0.5657, 0.5545, 0.7757], ["Sr", 0.3969, 0.2172, 0.7357], ["Si", 0.0779, 0.6496, 0.7824], ["Si", 0.257, 0.3898, 0.7786], ["O", 0.4668, 0.4946, 0.5947], ["O", 0.1487, 0.2872, 0.964], ["O", 0.9638, 0.2025, 0.924], ["O", 0.2588, 0.2541, 0.7671], ["O", 0.5786, 0.9603, 0.6855], ["O", 0.2911, 0.508, 0.6335], ["Sr", 0.0762, 0.7342, 0.7088], ["Si", 0.7998, 0.1246, 0.9342], ["O", 0.819, 0.7039, 0.9643], ["O", 0.6649, 0.7255, 0.7655], ["O", 0.1601, 0.7062, 0.9224], ["O", 0.065, 0.5013, 0.719], ["O", 0.4738, 0.0138, 0.9629], ["Sr", 0.4652, 0.4205, 0.9138], ["Si", 0.7066, 0.8381, 0.9028], ["O", 0.2223, 0.9162, 0.837], ["O", 0.8167, 0.1794, 0.5889], ["O", 0.4405, 0.8795, 0.831], ["O", 0.1446, 0.1938, 0.6505], ["Si", 0.9682, 0.588, 0.8388], ["O", 0.0124, 0.5264, 0.5917], ["Sr", 0.2354, 0.1349, 0.8097], ["O", 0.0372, 0.6997, 0.6337], ["Si", 0.3096, 0.0492, 0.8917], ["O", 0.7508, 0.3644, 0.9668], ["O", 0.5217, 0.2523, 0.9387], ["O", 0.1554, 0.8081, 0.5903], ["Si", 0.0199, 0.4199, 0.7463], ["O", 0.4083, 0.0084, 0.8742], ["O", 0.7229, 0.2362, 0.6842], ["Si", 0.4053, 0.0964, 0.9484], ["Sr", 0.0356, 0.1234, 0.7408], ["O", 0.2232, 0.3757, 0.9142], ["O", 0.8013, 0.1109, 0.9655], ["O", 0.2974, 0.0126, 0.773], ["Si", 0.1099, 0.3375, 0.9368], ["O", 0.5414, 0.0136, 0.5923], ["O", 0.976, 0.4944, 0.7694], ["O", 0.2903, 0.1095, 0.9656], ["O", 0.8862, 0.2546, 0.7435], ["Si", 0.6964, 0.334, 0.9364], ["Si", 0.8518, 0.8657, 0.6935], ["Si", 0.6742, 0.1628, 0.6016], ["O", 0.1919, 0.3761, 0.5889], ["Si", 0.5947, 0.1027, 0.6971], ["O", 0.7172, 0.4102, 0.6495], ["Si", 0.669, 0.6825, 0.9544], ["Sr", 0.0071, 0.2425, 0.62], ["O", 0.3228, 0.1978, 0.8889], ["Sr", 0.4802, 0.2859, 0.6245], ["O", 0.6279, 0.5671, 0.8051], ["O", 0.0554, 0.655, 0.9719], ["O", 0.1425, 0.9329, 0.8853], ["O", 0.5396, 0.5259, 0.9622], ["O", 0.9016, 0.76, 0.6849]]}, "definitions": "The barrier for holes is the channel's valence edge less the insulator's, and that for electrons is the insulator's conduction edge less the channel's. By our own rule, the glass's valence edge passes over one filled level for every 20 anions, which in oxides usually puts it 0.2 to 0.7 eV under the highest, and with nitrogen can put it further. Its conduction edge passes over up to as many empty levels that are spread over fewer than ten atoms.", "run_times": ["r²SCAN and HSE06 on the channel's crystal (4 atoms): 11 s on 16 vCPUs (Intel Xeon).", "melt, quench and vibrations of the glass with PET-MAD, 6 runs (112 atoms): 1,061 to 1,990 s each on 4 vCPUs (AMD EPYC, Intel Xeon).", "r²SCAN relaxation of the glass in the DFT code, 6 runs (112 atoms): 178 to 519 s each on 16 vCPUs (AMD EPYC, Intel Xeon).", "levels of the glass in the DFT code, once with HSE06 and twice with dielectric-dependent PBE0, 6 runs (112 atoms): 252 to 807 s each on 16 vCPUs (AMD EPYC).", "melt and quench of the insulator on the channel with PET-MAD, 10 runs (294 atoms): 1,393 to 2,003 s each on 16 vCPUs (AMD EPYC).", "r²SCAN relaxation of the stack in the DFT code, 10 runs (384 atoms): 543 to 762 s each on 16 vCPUs (AMD EPYC, Intel Xeon)."]}